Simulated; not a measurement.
{"defect": "a vacancy of Ge", "place": "4.9 Å into the Si₀.₅Ge₀.₅ from interface 1, strained Si₀.₅Ge₀.₅(001) under SiO₂", "stack": "SiO₂ on strained Si₀.₅Ge₀.₅(001)", "series": ["the Ge vacancy in a stack of SiO₂ on strained Si₀.₅Ge₀.₅(001), by its depth at interface 1, strained Si₀.₅Ge₀.₅(001) under SiO₂"], "model": "The clean cell has 208 atoms and is 10.9 × 10.9 Å in the plane. It repeats 18 Å of Si₀.₅Ge₀.₅ and 12 Å of amorphous SiO₂, with no vacuum. In the plane the Si₀.₅Ge₀.₅ has r²SCAN's lattice constant of Si (a = 5.444 Å). The alloy is ordered, but its atoms that bond to the film's anions are all Si, and so are those that bear H. Its band edges are those of a 16-atom cell, which in r²SCAN lay within 0.06 eV (about 10% of the gap) of the mean of six random 64-atom ones. The film is one small, fully bonded network of about 2.2 g/cm³, which stands in for the glass. The channel's atoms with one, two and three bonds to O number 2, 5 and 2 at interface 1, and 2, 5 and 0 at interface 2. The cell has the bonds of a model of SiO₂ on Si(001). That is one of 48 networks that were annealed by switching bonds under a model of springs, with six H atoms on chosen sorts of site. The learned potential PET-MAD relaxed the lowest, and r²SCAN chose among eight for a low energy, a clean gap, a small field in the channel and a usual density. The cell was aged until 47 anneals and pushes with PET-MAD proposed nothing that r²SCAN put 0.01 eV lower. r²SCAN then relaxed its atoms and its period. A real interface has many local structures, and this is only one. The disorder of so small a cell leaves a built-in field of about 0.5 V/nm in the film, in HSE06, which shifts its levels with depth.", "method": "Plane-wave PAW DFT in our DFT code, with waves that fade out about a cutoff of 510 eV and end at 561, the one k-point (¼, ¼, ¼) and 0.01 eV of Gaussian smearing. The meta-GGA r²SCAN and the screened hybrid HSE06 each relaxed all the atoms, at a fixed lattice. The learned potential PET-MAD, which knows no charge, relaxed 66 starts near this site and proposed 20 forms. Rough neutral single points, and then the relaxed states' orbitals, suggested which charges could be stable with the Fermi level between about -0.2 and 1.1 eV on HSE06's scale below. No charge past ±4 was tried, nor past ±2 in a cell that differs from the clean one only by an O atom or an added H. r²SCAN relaxed the likeliest forms, and some that were built by rule, with the charge +4, +3, +2, +1, 0, −1, −2, −3 or −4. In each charge that it held, it also relaxed any new form among the lowest two that another learned potential found from those forms and 32 or more distortions. That search had two rounds, whose starts and forms are counted together, repeats included. The second had more and other distortions, and handed up to twice as many forms to r²SCAN. HSE06 relaxed the lowest of them and further starts, with the charge +2, +1, 0, −1 or −2. Each charge's lowest state was then solved again, in every functional, with a free spin and a search for lower electronic states. A charge counts only if it stays at the defect. Its periodic images are removed by this study's own solution of Komsa and Pasquarello's model, with a Gaussian charge and a fitted dipole between layers of calculated permittivity, lined up at the far atoms. As a check, HSE06 relaxed each state again in a cell of twice the area, without that search. A layer's band edges are calculated apart, in the same functional on a k-mesh, and lined up by the potential at its inner atoms. They are the bulk material's, and lack a thin layer's confinement, though a monolayer's are those of the lone sheet. A crystal's have r²SCAN's shift from spin–orbit coupling, which nothing else has, and a glass's lie in the tails of its bands. No energy has vibrations or temperature.", "known_errors": "Against 10 measured levels of dangling bonds at Si and SiC under SiO₂, HSE06 was 0.58 eV off on average (28% of the gap). That failed our check, as it did no better between like cases than predicting no change. On Si its +1/0 levels were on average 0.31 eV too low (28%), and its 0/−1 levels 0.13 eV too high (12%). On SiC those of a C adatom over a second-layer C, which may not be the measured centre, were 2.01 eV too high (62%). Against 46 measured levels of main-group defects in bulk crystals, placed in the middle of such stacks' channels, HSE06 gave a value for 43, and was 0.13 eV off on average (7% of the gap). That missed our marks, but beat predicting no change between like cases. Against 24 measured levels of transition metals placed likewise, HSE06 was 0.18 eV off on average (13% of the gap). That passed our check. Against 9 measured levels in insulators, which are less surely assigned, HSE06 gave a value for 7, and was 0.54 eV off on average (8% of the insulator's calculated gap), mostly too low. That missed our marks, but beat predicting no change between like cases. Against 36 measured valence offsets at insulators, HSE06 was 0.73 eV off on average (36% of their size), mostly too low. That missed our marks, but beat predicting no change between like cases. HSE06's isotropic hyperfine couplings were a median of 22% from 9 measured ones. That missed our marks, but beat predicting no change between like cases. This stack's HSE06 barrier for electrons from Si₀.₅Ge₀.₅ into amorphous SiO₂, as a mean over its interfaces, is 0.70 eV (23%) under one laboratory's measurement. A 4×4 k-mesh moved r²SCAN's formation energies of seven defects by up to 0.03 eV (about 1%) in a stack on Si that is 12 Å wide, and a Si vacancy's by 0.18 eV (about 5%) in one of 11 Å. The search for forms had one round unless the method says two, and it can miss a lower one, above all in a glass. After one round, a harder search put some charge over 0.1 eV lower in r²SCAN in 18 of 70 random defects, by 0.55 eV on average (19% of those formation energies) and up to 1.3. After two, a third round did so in 8 of 50 others, by 0.47 eV on average (23% of those formation energies) and up to 1.0. A state with fewer than two unpaired electrons had our DFT code's light search for lower electronic states, and its standard one lowered none of 180 such states. In 139 defects, VASP's r²SCAN levels on the same structures differed by 0.02 eV on average (0.8% of the first layer's HSE06 gap).", "notes": ["In HSE06's charge −2 every held start rebonded, so that the defect left the site at which it was made, or spread into the glass. A level to a charge that stayed includes that rearrangement, which needn't be undone when the carrier returns.", "In HSE06's charge −2 the defect's rebonding has left Ge67 short of a bond, about 6 Å away and 6.4 Å into the Si₀.₅Ge₀.₅ from interface 1, strained Si₀.₅Ge₀.₅(001) under SiO₂. In HSE06's charge −2 the defect's rebonding has left Ge84 short of a bond, about 4 Å away and 3.9 Å into the Si₀.₅Ge₀.₅ from interface 1, strained Si₀.₅Ge₀.₅(001) under SiO₂. A carrier on such an atom counts as staying at the defect, but the place given and the model of the images don't follow it there. ", "A cell of twice the area moves HSE06's energy of charge −2 by +0.21 eV, so the values aren't converged to better than that.", "At a level outside the gap of Si₀.₅Ge₀.₅, one of the two charges would in time give its carrier to those bands. It stays at the defect here, since this thin cell's gap is wider or its own atoms hold it."], "conventions": "Edges, levels and orbitals count from each functional's own valence edge of Si₀.₅Ge₀.₅, where that layer comes nearest to the defect. A formation energy has the Fermi level there, and exchanges atoms with Ge. A solid element has its r²SCAN structure, a dense k-mesh, and no spin unless it's Cr, Mn, Fe, Co or Ni. Atoms keep their numbers in the clean stack. The near atoms' places count from the defect's centre, with z across the layers. Each is at its periodic image nearest that, so a bond may cross the cell's edge. An IAO charge is an atom's charge in our DFT code's intrinsic atomic orbitals. A distortion includes any shift of whole layers against each other, which so small a cell can exaggerate.", "the_site_in_the_clean_stack_in_HSE06": {"atoms": [{"atom": "Ge77", "bonds_angstrom": ["Si 2.385", "Si 2.414", "Ge 2.449", "Ge 2.452"], "bond_angles_degrees": [103.1, 109.1, 109.3, 110.5, 111.3, 113.3], "iao_charge": -0.05}], "distances_between_its_neighbours_angstrom": [3.79, 3.96, 3.97, 3.99, 4.01, 4.03]}, "band_edges_eV": {"HSE06": {"Si₀.₅Ge₀.₅": {"valence": 0.0, "conduction": 0.74}, "amorphous SiO₂": {"valence": -3.98, "conduction": 3.49}}, "HISS": {"Si₀.₅Ge₀.₅": {"valence": 0.0, "conduction": 0.98}, "amorphous SiO₂": {"valence": -4.52, "conduction": 4.03}}, "TASK": {"Si₀.₅Ge₀.₅": {"valence": 0.0, "conduction": 0.72}, "amorphous SiO₂": {"valence": -3.79, "conduction": 4.71}}, "r²SCAN": {"Si₀.₅Ge₀.₅": {"valence": 0.0, "conduction": 0.42}, "amorphous SiO₂": {"valence": -3.36, "conduction": 3.0}}, "G₀W₀ from HSE06, in the bulk crystal, on HSE06's scale, with no like correction to the defect's levels": {"known_error": "G₀W₀'s edges aren't shown to be better than the hybrids'. It has no vertex terms or vibrations, its gap of Si is 1.41 eV, or 26% over the 1.12 measured at room temperature, and a start from r²SCAN made seven crystals' gaps 6 to 15% narrower.", "Si₀.₅Ge₀.₅": {"valence": -0.55, "conduction": 0.43}}}, "lowest held charges as the Fermi level rises through the gap of Si₀.₅Ge₀.₅": {"HSE06": ["0", "−1", "−2"], "HISS": ["0", "−1", "−2"], "TASK": ["−1", "−2"], "r²SCAN": ["−1", "−2"]}, "charge_transition_levels": [{"charges": "+1/0", "eV": {"HSE06": -0.39, "HISS": -0.08, "TASK": -0.6, "r²SCAN": -0.51}, "against Si₀.₅Ge₀.₅": {"under the valence edge": ["HSE06", "HISS", "TASK", "r²SCAN"]}, "in_HSE06": {"both_charges_can_be_the_lowest": true, "from the edges of Si₀.₅Ge₀.₅, eV": {"over_valence": -0.39, "under_conduction": 1.13}, "from the edges of amorphous SiO₂, eV": {"over_valence": 3.59, "under_conduction": 3.88}, "at the fixed atoms of charge +1": {"vertical_level_eV": -0.1, "relaxation_energy_eV": 0.29}, "eV in a cell of twice the area": -0.52}}, {"charges": "0/−1", "eV": {"HSE06": 0.07, "HISS": 0.24, "TASK": -0.06, "r²SCAN": -0.13}, "against Si₀.₅Ge₀.₅": {"in the gap": ["HSE06", "HISS"], "under the valence edge": ["TASK", "r²SCAN"]}, "in_HSE06": {"both_charges_can_be_the_lowest": true, "mass_weighted_distortion_angstrom_root_u": 2.5, "from the edges of Si₀.₅Ge₀.₅, eV": {"over_valence": 0.07, "under_conduction": 0.67}, "from the edges of amorphous SiO₂, eV": {"over_valence": 4.05, "under_conduction": 3.43}, "at the fixed atoms of charge 0": {"vertical_level_eV": 0.24, "relaxation_energy_eV": 0.17}, "at the fixed atoms of charge −1": {"vertical_level_eV": -0.09, "relaxation_energy_eV": 0.16}, "eV in a cell of twice the area": 0.24}}, {"charges": "−1/−2", "eV": {"HSE06": 0.23, "HISS": 0.53, "TASK": 0.1, "r²SCAN": 0.07}, "against Si₀.₅Ge₀.₅": {"in the gap": ["HSE06", "HISS", "TASK", "r²SCAN"]}, "in_HSE06": {"both_charges_can_be_the_lowest": true, "mass_weighted_distortion_angstrom_root_u": 15.1, "note": "The two charges differ in their bonds, so the distortion and any relaxation energy include that rebonding, which may have a barrier.", "from the edges of Si₀.₅Ge₀.₅, eV": {"over_valence": 0.23, "under_conduction": 0.51}, "from the edges of amorphous SiO₂, eV": {"over_valence": 4.2, "under_conduction": 3.27}, "at the fixed atoms of charge −1": {"vertical_level_eV": 0.74}, "eV in a cell of twice the area": 0.3}}], "U = E(q+1) + E(q−1) − 2E(q), in eV, by q": {"0": {"HSE06": 0.46, "HISS": 0.32, "TASK": 0.54, "r²SCAN": 0.38}}, "charge_states": [{"charge": "+1", "formation_energy_eV": {"HSE06": 3.87, "HISS": 4.17, "r²SCAN": 3.84}, "in_HSE06": {"net_spin_moment_mu_B": 1, "atoms": [{"atom": "Si66", "bonds_angstrom": {"Si58": 2.352, "Ge63": 2.392, "Si76": 2.425}, "bond_angles_degrees": [102.9, 105.4, 105.8], "iao_charge": 0.01, "iao_charge_in_the_clean_stack": 0.04}, {"atom": "Si85", "bonds_angstrom": {"Si94": 2.332, "Si80": 2.335, "Ge95": 2.376}, "bond_angles_degrees": [107.9, 109.3, 116.6], "iao_charge": -0.02, "iao_charge_in_the_clean_stack": 0.06}, {"atom": "Ge82", "bonds_angstrom": {"Ge93": 2.382, "Si74": 2.424, "Si90": 2.447}, "bond_angles_degrees": [114.5, 116.5, 123.7], "iao_charge": 0.16, "iao_charge_in_the_clean_stack": -0.06}, {"atom": "Ge69", "bonds_angstrom": {"Si62": 2.426, "Ge61": 2.43, "Si78": 2.485}, "bond_angles_degrees": [98.1, 100.9, 104.8], "iao_charge": -0.09, "iao_charge_in_the_clean_stack": -0.04}], "distances_across_the_defect_angstrom": {"Si66–Ge69": 3.07, "Si85–Ge69": 3.93, "Si66–Si85": 3.98, "Ge82–Ge69": 4.08, "Si66–Ge82": 4.1, "Si85–Ge82": 4.27}, "largest_move_of_a_host_atom_angstrom": {"within 5 Å": 0.36, "beyond": 0.13}, "hirshfeld_spins": {"Si85": 0.5}, "hyperfine_couplings_MHz": [{"atom": "Si85", "isotope": "Si-29", "isotropic": -297.1, "principal_values": [-419.2, -236.7, -235.5]}, {"atom": "Si66", "isotope": "Si-29", "isotropic": -18.9, "principal_values": [-22.0, -17.7, -16.9]}, {"atom": "Ge88", "isotope": "Ge-73", "isotropic": -14.8, "principal_values": [-19.3, -12.9, -12.3]}, {"atom": "Ge103", "isotope": "Ge-73", "isotropic": -12.0, "principal_values": [-18.3, -8.9, -8.7]}], "localised_orbitals": [{"eV": -0.84, "spin": "up", "filling": 1.0, "share_on_the_near_atoms": 0.41, "largest_shares": {"Si85": 0.16, "Ge103": 0.05, "Ge88": 0.03, "Si80": 0.03}}, {"eV": -0.08, "spin": "down", "filling": 0.0, "share_on_the_near_atoms": 0.68, "largest_shares": {"Ge82": 0.41}}, {"eV": -0.04, "spin": "up", "filling": 0.0, "share_on_the_near_atoms": 0.68, "largest_shares": {"Ge82": 0.44}}, {"eV": 0.31, "spin": "down", "filling": 0.0, "share_on_the_near_atoms": 0.67, "largest_shares": {"Si85": 0.39}}], "included_correction_for_periodic_images_eV": 0.02, "near_atoms_angstrom": {"Si66": [-1.13, 0.99, -1.51], "Ge69": [1.05, -1.17, -1.48], "Si85": [1.47, 1.39, 1.47], "Ge82": [-1.56, -1.61, 1.63], "Si76": [-2.49, 2.43, -0.11], "Si78": [2.51, -2.74, -0.23], "Si80": [2.74, 2.58, -0.08], "Ge63": [0.05, 2.55, -2.89], "Si94": [2.84, -0.11, 2.61], "Si90": [-2.56, 0.24, 2.88], "Si62": [2.68, -0.05, -2.88], "Si74": [-2.72, -2.84, -0.11], "Ge93": [0.15, -2.78, 2.79], "Si58": [-2.65, -0.1, -2.94], "Ge61": [-0.02, -2.79, -2.94], "Ge95": [0.29, 2.97, 2.81], "Si81": [-3.96, 1.25, 1.27]}}, "change of HSE06's formation energy in a cell of twice the area, eV": 0.1}, {"charge": "0", "formation_energy_eV": {"HSE06": 3.49, "HISS": 4.1, "r²SCAN": 3.33}, "in_HSE06": {"net_spin_moment_mu_B": 0, "atoms": [{"atom": "Si66", "bonds_angstrom": {"Si58": 2.35, "Ge63": 2.385, "Si76": 2.456}, "bond_angles_degrees": [101.9, 103.8, 106.7], "iao_charge": 0.02, "iao_charge_in_the_clean_stack": 0.04}, {"atom": "Si85", "bonds_angstrom": {"Si94": 2.351, "Ge95": 2.423, "Si80": 2.472}, "bond_angles_degrees": [97.5, 100.6, 113.3], "iao_charge": 0.02, "iao_charge_in_the_clean_stack": 0.06}, {"atom": "Ge82", "bonds_angstrom": {"Si90": 2.429, "Ge93": 2.432, "Si74": 2.665}, "bond_angles_degrees": [99.2, 108.3, 111.3], "iao_charge": -0.05, "iao_charge_in_the_clean_stack": -0.06}, {"atom": "Ge69", "bonds_angstrom": {"Si62": 2.412, "Ge61": 2.43, "Si78": 2.526}, "bond_angles_degrees": [96.1, 100.1, 105.5], "iao_charge": -0.08, "iao_charge_in_the_clean_stack": -0.04}], "distances_across_the_defect_angstrom": {"Si66–Ge69": 2.97, "Si85–Ge82": 3.07, "Ge82–Ge69": 3.68, "Si66–Ge82": 3.69, "Si85–Ge69": 3.73, "Si66–Si85": 3.79}, "largest_move_of_a_host_atom_angstrom": {"within 5 Å": 0.51, "beyond": 0.13}, "localised_orbitals": [{"eV": 0.21, "spin": "both", "filling": 0.0, "share_on_the_near_atoms": 0.66, "largest_shares": {"Ge82": 0.2, "Si85": 0.17, "Si74": 0.08, "Si80": 0.05}}, {"eV": 0.75, "spin": "both", "filling": 0.0, "share_on_the_near_atoms": 0.63, "largest_shares": {"Si66": 0.2, "Ge69": 0.16, "Si78": 0.09, "Si76": 0.06}}], "included_correction_for_periodic_images_eV": 0.0, "near_atoms_angstrom": {"Ge82": [-1.03, -1.06, 1.51], "Si66": [-1.08, 0.96, -1.57], "Ge69": [1.04, -1.12, -1.54], "Si85": [1.18, 1.08, 1.47], "Si76": [-2.45, 2.4, -0.13], "Si80": [2.6, 2.44, -0.02], "Si74": [-2.52, -2.64, -0.03], "Si78": [2.5, -2.73, -0.24], "Si94": [2.81, -0.17, 2.61], "Si90": [-2.52, 0.27, 2.9], "Ge63": [0.06, 2.57, -2.92], "Ge93": [0.12, -2.76, 2.82], "Si62": [2.7, -0.05, -2.91], "Si58": [-2.65, -0.09, -2.97], "Ge95": [0.27, 2.9, 2.79], "Ge61": [0.0, -2.8, -2.96], "Si81": [-3.94, 1.24, 1.27]}}, "change of HSE06's formation energy in a cell of twice the area, eV": -0.03, "higher_forms_without_the_electronic_search": {"r²SCAN": [{"eV_higher": 0.78, "net_spin_moment_mu_B": 0, "new_bonds_angstrom": {"Si66–Ge69": 2.6, "Si76–Ge82": 2.61, "Si76–Si85": 2.38}, "broken_bonds_angstrom": {"Ge67–Si76": 4.45, "Si76–Si81": 3.18}}]}}, {"charge": "−1", "formation_energy_eV": {"HSE06": 3.55, "HISS": 4.34, "r²SCAN": 3.2}, "in_HSE06": {"net_spin_moment_mu_B": 1, "atoms": [{"atom": "Si66", "bonds_angstrom": {"Si58": 2.364, "Ge63": 2.398, "Si76": 2.469}, "bond_angles_degrees": [100.5, 102.4, 105.3], "iao_charge": 0.06, "iao_charge_in_the_clean_stack": 0.04}, {"atom": "Si85", "bonds_angstrom": {"Si94": 2.356, "Si80": 2.402, "Ge95": 2.413}, "bond_angles_degrees": [99.4, 101.3, 110.1], "iao_charge": -0.1, "iao_charge_in_the_clean_stack": 0.06}, {"atom": "Ge82", "bonds_angstrom": {"Si90": 2.425, "Ge93": 2.449, "Si74": 2.556}, "bond_angles_degrees": [99.6, 105.3, 109.7], "iao_charge": -0.17, "iao_charge_in_the_clean_stack": -0.06}, {"atom": "Ge69", "bonds_angstrom": {"Si62": 2.418, "Ge61": 2.438, "Si78": 2.539}, "bond_angles_degrees": [95.2, 99.4, 105.3], "iao_charge": -0.05, "iao_charge_in_the_clean_stack": -0.04}], "distances_across_the_defect_angstrom": {"Si66–Ge69": 2.87, "Si85–Ge82": 3.25, "Si66–Ge82": 3.52, "Ge82–Ge69": 3.58, "Si85–Ge69": 3.66, "Si66–Si85": 3.68}, "largest_move_of_a_host_atom_angstrom": {"within 5 Å": 0.47, "beyond": 0.15}, "hirshfeld_spins": {"Ge82": 0.23, "Si85": 0.21, "Si74": 0.09, "Si80": 0.05}, "hyperfine_couplings_MHz": [{"atom": "Si85", "isotope": "Si-29", "isotropic": -377.3, "principal_values": [-421.3, -356.2, -354.4]}, {"atom": "Ge82", "isotope": "Ge-73", "isotropic": -218.0, "principal_values": [-237.6, -209.6, -206.7]}, {"atom": "Si74", "isotope": "Si-29", "isotropic": -150.5, "principal_values": [-165.5, -145.1, -141.0]}, {"atom": "Si83", "isotope": "Si-29", "isotropic": -71.3, "principal_values": [-79.2, -68.2, -66.6]}], "localised_orbitals": [{"eV": -0.24, "spin": "down", "filling": 1.0, "share_on_the_near_atoms": 0.5, "largest_shares": {"Ge82": 0.09, "Si85": 0.09, "Si90": 0.06, "Ge103": 0.04}}, {"eV": -0.05, "spin": "up", "filling": 1.0, "share_on_the_near_atoms": 0.66, "largest_shares": {"Ge82": 0.19, "Si85": 0.19, "Si74": 0.08, "Si80": 0.05}}, {"eV": 0.72, "spin": "down", "filling": 0.0, "share_on_the_near_atoms": 0.67, "largest_shares": {"Ge82": 0.19, "Si85": 0.17, "Si74": 0.08, "Si80": 0.04}}, {"eV": 1.04, "spin": "up", "filling": 0.0, "share_on_the_near_atoms": 0.59, "largest_shares": {"Si66": 0.17, "Ge69": 0.14, "Si78": 0.09, "Si76": 0.05}}, {"eV": 1.05, "spin": "down", "filling": 0.0, "share_on_the_near_atoms": 0.58, "largest_shares": {"Si66": 0.17, "Ge69": 0.14, "Si78": 0.08, "Si76": 0.05}}], "included_correction_for_periodic_images_eV": 0.02, "near_atoms_angstrom": {"Si66": [-1.03, 0.92, -1.53], "Ge82": [-1.11, -1.1, 1.36], "Ge69": [1.02, -1.09, -1.52], "Si85": [1.22, 1.16, 1.36], "Si76": [-2.43, 2.38, -0.11], "Si80": [2.66, 2.5, -0.02], "Si78": [2.48, -2.71, -0.23], "Si74": [-2.58, -2.7, 0.0], "Si94": [2.8, -0.11, 2.58], "Si90": [-2.5, 0.19, 2.87], "Ge63": [0.06, 2.56, -2.89], "Ge93": [0.06, -2.72, 2.77], "Si58": [-2.63, -0.1, -2.94], "Si62": [2.7, -0.04, -2.9], "Ge95": [0.3, 2.89, 2.76], "Ge61": [-0.01, -2.79, -2.94], "Si81": [-3.92, 1.23, 1.28]}}, "change of HSE06's formation energy in a cell of twice the area, eV": 0.14, "higher_forms_without_the_electronic_search": {"r²SCAN": [{"eV_higher": 0.77, "net_spin_moment_mu_B": 1, "new_bonds_angstrom": {"Si66–Ge69": 2.61, "Si76–Ge82": 2.63, "Si76–Si85": 2.5}, "broken_bonds_angstrom": {"Ge67–Si76": 4.22, "Si76–Si81": 2.73}}]}}, {"charge": "−2", "formation_energy_eV": {"HSE06": 3.78, "HISS": 4.87, "r²SCAN": 3.27}, "in_HSE06": {"net_spin_moment_mu_B": 0, "atoms": [{"atom": "Si66", "bonds_angstrom": {"Si85": 2.375, "Ge82": 2.408, "Ge69": 2.501, "Si76": 2.503}, "bond_angles_degrees": [101.6, 102.4, 105.2, 108.8, 112.1, 125.6], "iao_charge": 0.01, "iao_charge_in_the_clean_stack": 0.04}, {"atom": "Si85", "bonds_angstrom": {"Si80": 2.353, "Si94": 2.357, "Si66": 2.375, "Ge95": 2.396}, "bond_angles_degrees": [104.4, 107.2, 108.2, 108.7, 112.6, 115.3], "iao_charge": 0.02, "iao_charge_in_the_clean_stack": 0.06}, {"atom": "Ge82", "bonds_angstrom": {"Si90": 2.391, "Si66": 2.408, "Ge93": 2.427, "Si74": 2.448}, "bond_angles_degrees": [96.7, 106.3, 109.6, 111.0, 115.8, 117.0], "iao_charge": -0.1, "iao_charge_in_the_clean_stack": -0.06}, {"atom": "Ge69", "bonds_angstrom": {"Si62": 2.405, "Ge61": 2.43, "Si78": 2.452, "Si66": 2.501}, "bond_angles_degrees": [100.8, 106.3, 106.9, 113.1, 114.0, 114.6], "iao_charge": -0.06, "iao_charge_in_the_clean_stack": -0.04}, {"atom": "Si58", "bonds_angstrom": {"Si49": 2.36, "Ge65": 2.384, "Ge50": 2.44, "Si76": 2.585}, "bond_angles_degrees": [99.4, 99.5, 101.6, 108.8, 111.4, 134.1], "iao_charge": -0.04, "iao_charge_in_the_clean_stack": 0.04}, {"atom": "Ge63", "bonds_angstrom": {"Si53": 2.445, "Ge71": 2.45, "Ge52": 2.456, "Si76": 2.728}, "bond_angles_degrees": [98.7, 99.3, 103.8, 107.0, 109.1, 135.2], "iao_charge": -0.16, "iao_charge_in_the_clean_stack": -0.05}, {"atom": "Ge67", "bonds_angstrom": {"Si60": 2.401, "Ge59": 2.429, "Ge75": 2.521}, "bond_angles_degrees": [97.3, 99.3, 106.3], "iao_charge": -0.12, "iao_charge_in_the_clean_stack": -0.04}, {"atom": "Si76", "bonds_angstrom": {"Si66": 2.503, "Si81": 2.504, "Si58": 2.585, "Ge63": 2.728}, "bond_angles_degrees": [79.8, 85.7, 92.9, 97.3, 102.9, 175.8], "iao_charge": 0.14, "iao_charge_in_the_clean_stack": 0.05}], "distances_across_the_defect_angstrom": {"Si66–Si85": 2.38, "Si66–Ge82": 2.41, "Si66–Ge69": 2.5, "Si85–Ge69": 3.78, "Ge82–Ge69": 3.83, "Si85–Ge82": 3.89}, "new_bonds_angstrom": {"Si58–Si76": 2.59, "Ge63–Si76": 2.73, "Si66–Ge69": 2.5, "Si66–Ge82": 2.41, "Si66–Si85": 2.38}, "broken_bonds_angstrom": {"Si58–Si66": 3.69, "Ge63–Si66": 3.56, "Ge67–Si76": 2.79, "Si76–Ge84": 2.74}, "largest_move_of_a_host_atom_angstrom": {"within 5 Å": 2.2, "beyond": 0.35}, "included_correction_for_periodic_images_eV": 0.09, "near_atoms_angstrom": {"Si66": [-0.22, 0.2, 0.03], "Ge69": [1.2, -1.25, -1.43], "Si85": [1.42, 1.33, 1.33], "Ge82": [-1.34, -1.41, 1.43], "Si76": [-2.02, 1.75, -0.76], "Ge63": [-0.23, 2.53, -2.66], "Si90": [-2.51, 0.16, 2.8], "Si94": [2.81, -0.16, 2.51], "Si80": [2.75, 2.61, -0.12], "Si58": [-2.7, 0.18, -2.7], "Si78": [2.6, -2.86, -0.22], "Si74": [-2.7, -2.79, -0.08], "Si62": [2.67, 0.01, -2.86], "Ge93": [0.1, -2.84, 2.76], "Ge61": [-0.06, -2.73, -2.88], "Ge95": [0.27, 2.94, 2.68], "Si81": [-3.71, 1.21, 1.02], "Ge71": [1.39, 3.99, -1.55], "Ge65": [-4.02, -1.45, -1.56], "Si53": [1.29, 1.38, -4.19], "Ge50": [-1.46, -1.29, -4.2], "Ge67": [-3.8, 3.76, -1.53], "Ge52": [-1.36, 4.02, -4.26], "Si49": [-4.06, 1.3, -4.27], "Ge59": [-5.44, 2.64, -2.91], "Si60": [-2.76, 5.42, -2.93], "Ge75": [-5.39, 5.25, -0.26]}}, "change of HSE06's formation energy in a cell of twice the area, eV": 0.21}], "HSE06's levels beyond that range, without the electronic search, eV": {"+2/+1": -0.64}, "charges_tried_and_not_held": {"r²SCAN": {"+4": "a hole lay in the stack's own filled states, wholly or in part", "+3": "a hole lay in the stack's own filled states, wholly or in part", "−3": "an electron lay in the stack's own empty states, wholly or in part", "−4": "an electron lay in the stack's own empty states, wholly or in part"}}, "agreement_of_the_functionals": {"formation_energies_of_one_sign": "4 of 4"}, "run_times": ["r²SCAN relaxation in our DFT code, 46 runs (207 to 208 atoms): 57 to 1,177 s each on 16 vCPUs (AMD EPYC, AMD EPYC 9755, Intel Xeon, Intel Xeon 6975P-C, Intel Xeon Platinum 8259CL).", "search of the defect's forms with the learned potential PET-MAD, 2 runs (207 atoms): 317 to 468 s each on 16 vCPUs (AMD EPYC).", "r²SCAN single point with a search for lower states in our DFT code, 5 runs (207 to 208 atoms): 100 to 474 s each on 16 vCPUs (AMD EPYC, Intel Xeon, Intel Xeon 6975P-C).", "r²SCAN rough single points on the proposed forms in our DFT code, 3 runs (207 atoms): 88 to 164 s each on 16 vCPUs (Intel Xeon).", "relaxations with a learned potential, and not DFT, 8 runs (207 atoms): 3 to 11 s each on one shared H100.", "HSE06 relaxation in our DFT code, 5 runs (207 to 208 atoms): 277 to 706 s each on 16 vCPUs (AMD EPYC, Intel Xeon 6975P-C).", "HSE06 single point with a search for lower states in our DFT code (208 atoms): 31 s on one H200.", "HSE06 relaxation in our DFT code, 6 runs (207 to 415 atoms): 20 to 79 s each on one H100.", "HSE06 single point with a search for lower states in our DFT code, 8 runs (207 atoms): 36 to 69 s each on one H100.", "HISS single point with a search for lower states in our DFT code, 5 runs (207 to 208 atoms): 59 to 81 s each on one H100.", "TASK single point with a search for lower states in our DFT code, 4 runs (207 atoms): 11 to 19 s each on one H100.", "TASK single point with a search for lower states in our DFT code (208 atoms): 99 s on 16 vCPUs (AMD EPYC).", "r²SCAN relaxation in our DFT code (208 atoms): 11 s on one H100.", "HSE06 relaxation in our DFT code (416 atoms): 37 s on one H200."]}